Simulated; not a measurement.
{"formula": "VCrMn", "space_group": "I4mm", "property": "magnetocrystalline anisotropy and orbital moments", "method": {"name": "r²SCAN with spin–orbit coupling, in the projected form, by second variation, summed by tetrahedra", "program": "dft", "known_error": "On 20 ferromagnetic metals in our tests, given their measured structures and orders, it had the measured easy direction for 16 and the anisotropy constant within a factor of two for 10, but another order can reverse its sign. r²SCAN has no unique form for spins that can tilt. On 60 random magnets with small cells, in the DFT code but with smearing, older PAW data and coarser k-meshes, the spin–orbit part in its multicollinear form, which we trust less, differed from the projected form's by a median of 21%, and had the other sign for 6. In the projected form, second variation came within 10% of self-consistent runs for 56 of the 58 of those that had both."}, "notes": ["In the calculated order, spins are opposed in all of the Cr–V pairs at 2.56 Å and in all of the Mn–V pairs at 2.59 Å. The real crystal's pattern can be another.", "The anisotropy is for 0 K, and includes the dipolar energy. We haven't tested the orbital moments against measurements.", "The remaining notes are on the crystal's structure and ground state.", "r²SCAN puts the magnetic metals Cr, Fe and Co too low in energy beside many of their compounds, so one that has been made can seem unstable, most of all where that element is among its competing phases.", "r²SCAN can give a metal moments that are too large, or that the real one lacks, and can choose the wrong order.", "r²SCAN's large moments on V or Mn made several metals' volumes over 5% too large in our tests."], "structure": {"cell": {"a": 3, "c": 8.89}, "sites": [["V", "2a", 0, 0, 0], ["Cr", "2a", 0, 0, 0.3381], ["Mn", "2a", 0, 0, 0.6667]], "relaxed_in": "r²SCAN", "starting_structure": "a calculated one from the Alexandria database"}, "values": {"anisotropy_constant_MJ_per_m3": 0.0053, "anisotropy_energy_meV_per_magnetic_atom": 0.0004, "easy_axis": "c", "direction_is_clear_of_the_k_point_error": true, "orbital_moments_μB": {"spins along c": {"V": -0.019, "Cr": -0.011, "Mn": 0.01}, "spins along a": {"V": -0.021, "Cr": -0.012, "Mn": 0.008}}}, "ground_state": {"method": "r²SCAN", "program": "dft", "energy_above_hull_meV_per_atom": 33, "magnetic_order": "antiferromagnetic"}, "notes_on_the_results": {"notes": ["Spin–orbit coupling is added to the collinear state by second variation. In r²SCAN the spin moments within atomic spheres are V ±1.86, Cr ±2.44, Mn ±3.08 μB. The magnetic atoms are taken to be those of V, Cr and Mn.", "The easy axis is c. Spins at right angles to it, along a, cost 0.0004 meV per magnetic atom more, so K = 0.0053 MJ/m³, to within about 0.0023 from the k-points and how they are summed.", "In meV per magnetic atom, the energy along a less that along c is made of −0.0029 from spin–orbit coupling in second variation with smearing, +0.0002 from removing the smearing and +0.0032 from the dipolar fields between the atoms (without a sample's shape). Half the change in each element's spin–orbit energy is V +0.0003, Cr +0.0026, Mn −0.0058. That splits what two elements cause together equally between them, and would add up to the first part if second order were exact.", "Orbital moments are means over a site's atoms, projected on orthogonalised (Löwdin) atomic orbitals, in second variation, and positive where parallel to the atom's spin.", "The dipolar part is summed over the spin density of the run without spin–orbit coupling. It leaves out each atom's field on itself, taking an atom to be all the points that lie nearest to it. With touching spheres as the atoms, it would be +0.0045 meV per magnetic atom, in place of +0.0032.", "In its projected form, r²SCAN sees the spin density only along the direction that is being tested, so a tilt of the spins away from that direction has no exchange field.", "The finest k-mesh has 3,240 points. The directions' energies are summed on it by tetrahedra, which have no smearing but converge more slowly with the k-mesh. The density, the spin and orbital moments and the elements' shares have a Gaussian smearing of 0.1 eV. The PAW data and the cutoff, of 528 eV, are the defaults of the DFT code."]}, "run_times": {"this_property": ["r²SCAN single point (12 atoms, 405 k-points, spin-polarised): 28 s on 4 vCPUs (Intel Xeon).", "NumPy and SciPy, dipolar sum over the spin density: 3 s on 4 vCPUs (Intel Xeon).", "r²SCAN single point with force-theorem magnetic anisotropy, continued from the converged state (12 atoms, 405 k-points, 3,240-point k-mesh for the non-self-consistent bands, spin-polarised): 11 min on 4 vCPUs (Intel Xeon).", "Together these used 48 vCPU-minutes."]}}